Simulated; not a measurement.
{"formula": "BaGa4Se7", "space_group": "Pc", "property": "the band gap in LAK, TASK, mTASK or HLE17, semilocal stand-ins for a hybrid", "method": {"name": "a meta-GGA made for gaps, starting from the crystal as relaxed in r²SCAN+rVV10", "program": "VASP 6.6.1", "settings": {"functional": "mTASK"}, "run_in": "mTASK", "in_general": "Each meta-GGA is self-consistent on the ground state's structure and magnetic order, without spin–orbit coupling. Against measured gaps, our mean signed errors for s–p semiconductors and for insulators over 4.5 eV were: TASK +0.1 and −0.5 eV, mTASK +0.4 and +0.5, LAK −0.2 and −2.4, HLE17 −0.3 and −1.7, and r²SCAN −0.6 and −2.5. All were low for oxides with empty d shells, and TASK averaged −0.7 in oxides and fluorides. VASP gives the levels, and our own scripts find the band edges. Any check in GPAW calls Libxc through a wrapper of our own for LAK and HLE17, and makes some of its PAW files afresh."}, "structure": {"cell": {"a": 7.648, "b": 6.523, "c": 14.711, "beta": 121.09}, "sites": [["Ba", "2a", 0, 0.1457, 0], ["Ga", "2a", 0.0737, 0.3431, 0.3194], ["Ga", "2a", 0.3287, 0.1359, 0.8219], ["Ga", "2a", 0.558, 0.3351, 0.3059], ["Ga", "2a", 0.5669, 0.4896, 0.0471], ["Se", "2a", 0.2387, 0.3928, 0.5048], ["Se", "2a", 0.2366, 0.481, 0.7373], ["Se", "2a", 0.4673, 0.0097, 0.2231], ["Se", "2a", 0.5622, 0.1339, 0.0082], ["Se", "2a", 0.7492, 0.4696, 0.7429], ["Se", "2a", 0.7826, 0.3514, 0.4929], ["Se", "2a", 0.9968, 0.0041, 0.7672]], "relaxed_in": "r²SCAN+rVV10", "starting_structure": "a measured one from the Crystallography Open Database"}, "values": {"band_gap_in_mTASK_in_eV": 2.98, "excess_of_the_least_direct_gap_over_the_band_gap_in_mTASK_in_eV": 0}, "notes_on_the_results": {"notes": ["Band gap in mTASK, by VASP, on the structure that r²SCAN+rVV10 gave: 2.98 eV, direct, at Γ.", "Band gap in r²SCAN+rVV10 itself, by our DFT code in the ground state: 2.12 eV, direct, at Γ."]}, "run_times": {"this_calculation": ["VASP, mTASK ground state and band-edge search (24 atoms, 18 k-points): 18 min on 16 vCPUs (AMD EPYC)."]}}